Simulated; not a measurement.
{"formula": "LiTi3O6", "space_group": "Cm", "property": "magnetic ground state among collinear orders", "method": {"name": "r²SCAN+U (U = 1.4 eV on Ti)", "program": "dft", "known_error": "On oxides and halides with a U in our tests, it told rightly whether a magnet has a net moment or is an antiferromagnet in 158 of 184, missed measured ordered moments by 0.3 μB on average, and gave an order to 10 of 11 that really have none. Its competing phases and elements may have used any of our builds. Put on one zero, their energies agreed within 0.13 meV per atom in nine of ten, but about one magnetic run in fifty ended in another state."}, "notes": ["The moments are spins alone, and a site's is that within a sphere whose radius is about 0.4 of its atom's shortest bond.", "A label such as Ti3 counts that element's sites, in the structure's order.", "A U can give moments to a compound with one d electron that really has none, as it does the metal SrVO₃, and VO₂, whose ions really pair."], "caution": "Some of these results are doubtful; see the notes after them.", "values": {"magnetic_order": "antiferromagnetic", "kind_of_order_is_decided_in_this_method": true, "net_moment_μB_per_formula_unit": 0.0, "site_moments_μB": {"Ti3": [0.63, -0.63]}, "list_of_orders_from_another_structure_or_filling": [{"order": "parallel spins", "energy_meV_per_magnetic_atom": 0}, {"order": "spins opposed in none of the Ti3–Ti3 pairs at 2.95 Å, none of the Ti1–Ti3 pairs at 3.56 Å and all at 5.45 Å", "energy_meV_per_magnetic_atom": 0.8}, {"order": "spins opposed in none of the Ti3–Ti3 pairs at 2.95 Å, 1/4 of the Ti1–Ti3 pairs at 3.56 Å and all at 5.45 Å", "energy_meV_per_magnetic_atom": 4.5}, {"order": "the ground state's order (spins opposed in all of the Ti3–Ti3 pairs at 2.95 Å)", "energy_meV_per_magnetic_atom": 157}]}, "structure": {"cell": {"a": 14.158, "b": 2.976, "c": 4.959, "beta": 92.81}, "sites": [["Li", "2a", 0, 0, 0], ["Ti", "2a", 0.1338, 0, 0.4153], ["Ti", "2a", 0.4355, 0, 0.469], ["Ti", "2a", 0.7815, 0, 0.9394], ["O", "2a", 0.011, 0, 0.6306], ["O", "2a", 0.2154, 0, 0.1379], ["O", "2a", 0.3552, 0, 0.748], ["O", "2a", 0.5552, 0, 0.2321], ["O", "2a", 0.6858, 0, 0.6237], ["O", "2a", 0.8866, 0, 0.2379]], "relaxed_in": "r²SCAN+U (U = 1.4 eV on Ti)", "starting_structure": "a calculated one from the Materials Project"}, "ground_state": {"method": "r²SCAN+U", "program": "dft", "energy_above_hull_meV_per_atom": 5}, "notes_on_the_results": {"notes": ["By their coarse meshes of k-points, the list's energies can be several meV off.", "The runs in the list of orders had another structure, spin state or filling of the orbitals than the ground state, so their energies don't measure the coupling of its spins.", "Spins are opposed in all of the Ti3–Ti3 pairs at 2.98 Å. The spins form alternating (1 1 −1) layers, 2.5 Å apart.", "This is the lowest state found from 15 collinear starts. The list's distances and energies, per magnetic atom, are from rougher runs with fewer k-points, on the structure relaxed from parallel spins. With the two compared states relaxed and with the full k-points, this state lies 11.8 meV per magnetic atom below parallel spins. The list leaves out further states, from +7.6 up. The atoms that count as magnetic here are 1/3 of the Ti.", "This order ends lower than in the list, after a relaxation that shifts atoms by up to 0.06 Å.", "The electrons with a U may settle in several states, and this is the lowest that a search found in this cell."]}}